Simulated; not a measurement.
{"formula": "NiZnSi", "space_group": "P4/nmm", "property": "electric field gradients and quadrupole couplings", "method": {"name": "r²SCAN", "program": "our DFT code", "known_error": "In our tests on 74 crystals, 83 quadrupole couplings of various elements lay typically 10% from the measured ones, and within 25% four times in five, though small ones can be far off."}, "notes": ["The gradients are for atoms at rest. Vzz is the tensor's principal value of largest size. A coupling is the size of eQVzz/h, for the isotope's tabulated quadrupole moment Q (Stone, IAEA, INDC(NDS)-0833, 2021).", "The gradient at Ni is less sure than the known error says. In our repeats of gradients over 0.3 × 10²¹ V/m² that passed our other checks, our DFT code's and VASP's sizes differed by over a quarter at 17 of 48 sites of Ni and 12 of 44 of Ir, against 4% of all others."], "caution": "Some of these results are doubtful; see the notes after them.", "values": {"sites": {"Ni": {"Vzz_1e21_V_per_m2": 0.3, "asymmetry": 0.0, "isotope": "61Ni", "quadrupole_coupling_size_MHz": 1.19, "highest_NQR_line_MHz": 0.595}, "Zn": {"Vzz_1e21_V_per_m2": -4.62, "asymmetry": 0.0, "Vzz_axis": "along c (towards a neighbouring Si)", "isotope": "67Zn", "quadrupole_coupling_size_MHz": 13.6, "highest_NQR_line_MHz": 4.09}, "Si": {"Vzz_1e21_V_per_m2": -2.26, "asymmetry": 0.0}}}, "structure": {"origin_choice": 2, "cell": {"a": 3.765, "c": 5.577}, "sites": [["Ni", "2a", 0.75, 0.25, 0], ["Zn", "2c", 0.25, 0.25, 0.3127], ["Si", "2c", 0.25, 0.25, 0.7502]], "relaxed_in": "r²SCAN", "starting_structure": "a calculated one from the Alexandria database"}, "ground_state": {"method": "r²SCAN", "program": "our DFT code", "energy_above_hull_meV_per_atom": 114, "magnetic_order": "none"}, "notes_on_the_results": {"notes": ["At Ni and Si, a coarser mesh of k-points may change the gradient by up to a quarter, or by 0.04 × 10²¹ V/m² where it is small."]}, "run_times": {"this_property": ["Our DFT code, r²SCAN single point with electric field gradients (6 atoms, 4,840 k-points): 7 s on 16 vCPUs (AMD EPYC).", "Our DFT code, r²SCAN single point with electric field gradients (6 atoms, 2,304 k-points): 33 s on 4 vCPUs (Intel Xeon).", "Together these used 4.1 vCPU-minutes."]}}